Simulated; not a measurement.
{"formula": "MgO", "space_group": "Fm-3m", "property": "a dopant's or impurity's charge states, levels and formation energy", "of": {"defect": "B on O's site"}, "series": ["Guests on O's site in MgO (Fm-3m)", "B on O's site in different crystals"], "results": {"r²SCAN": {"method": {"name": "r²SCAN supercell at one k-point, searched from several starting structures in PBEsol, corrected for its size, and set against HSE06's band edges, with the energies of the states that are stable or nearly so from a larger supercell of 160 atoms", "program": "VASP 6.6.1 for the supercells and the alignment of the band edges, and our DFT code for the host's permittivities, gap in HSE06 and competing phases, with our own scripts for the search, the relaxations and the size correction", "known_error": "As it's run here, against 16 measured levels of s and p elements on a site (12 in Si or Ge), this method was 0.09 eV off on average, or 7% of the gap (34% at worst), where guessing mid-gap is 31% off. That passed our mark. It gave no value for 2 more. The tests of the method as it's run here weren't blind: the calculation, and our rules for which values count, were refined after results on those cases had been seen, though nothing was fitted to them. Formation energies were checked only for 8 interstitial 3d metals in Si, and were 0.43 eV (16%) from measured ones on average, and mostly too low.", "formation_energies": "They are VASP's, all lowered by 0.26 eV, which is our DFT code's difference from it on single points at a charge of +3, each with its own elements. That is because VASP's PAW files here are lighter. At a charge of −1 the shifted energy still lies about 0.15 eV below our DFT code's."}, "values": {"host_band_gap_in_HSE06_eV": 6.54, "stable_charges": [5, 4, 3, 0, -1, -2], "transition_levels": [{"charges": "+5/+4", "above_valence_band_eV": 1.28, "below_conduction_band_eV": 5.25}, {"charges": "+4/+3", "above_valence_band_eV": 1.89, "below_conduction_band_eV": 4.65}, {"charges": "+3/0", "above_valence_band_eV": 3.35, "below_conduction_band_eV": 3.19}, {"charges": "0/-1", "above_valence_band_eV": 5.03, "below_conduction_band_eV": 1.5}, {"charges": "-1/-2", "above_valence_band_eV": 6.05, "below_conduction_band_eV": 0.49}], "formation_energy_with_fermi_level_at_valence_band_top_eV": {"+5": -7.84, "+4": -6.55, "+3": -4.66, "+1": 2.78, "0": 5.4, "-1": 10.43, "-2": 16.48, "-3": 23.38}, "formation_energy_with_fermi_level_in_mid_gap_eV": 5.15, "growth_for_these_energies": {"favours_the_defect": "most", "chemical_potentials_from_elements_at_0_K_eV": {"B": -0.27, "O": -5.95}, "in_equilibrium_with": ["elemental Mg", "solid MgB₂ from the Materials Project"]}, "unpaired_electrons": {"+5": 0, "+4": 1, "+3": 0, "0": 3, "-1": 2, "-2": 1}, "capture_of_a_carrier": {"charge_before": 4, "captures": "electron", "zero_phonon_line_eV": 4.65, "relaxation_energy_eV": 1.73, "mean_phonon_energy_meV": null, "huang_rhys_factor": null, "classical_barrier_to_nonradiative_capture_eV": null, "emission_peak_if_radiative_eV": 2.92, "emission_width_at_300_K_eV": null}}, "bader_charges": {"method": "Bader's partition of r²SCAN's density in our DFT code, on VASP's structures and spins, in units of e. They are usually much smaller than formal charges.", "doubt": "For this defect, or for many in silicon, our DFT code warned of the partition, or left some electrons in basins without a nucleus. So all these charges may be far off.", "by_the_cell's_charge": {"+5": {"guest": 2.34, "atom_that_it_replaces": -1.74, "nearest_neighbours": [{"element": "O", "count": 4, "mean_charge": -1.7, "in_the_perfect_crystal": -1.74}]}, "+4": {"guest": 2.34, "atom_that_it_replaces": -1.74, "nearest_neighbours": [{"element": "O", "count": 4, "mean_charge": -1.71, "in_the_perfect_crystal": -1.74}]}, "+3": {"guest": 0.85, "atom_that_it_replaces": -1.74, "nearest_neighbours": [{"element": "O", "count": 3, "mean_charge": -1.71, "in_the_perfect_crystal": -1.74}]}, "0": {"guest": -1.67, "atom_that_it_replaces": -1.74, "nearest_neighbours": [{"element": "Mg", "count": 6, "mean_charge": 1.72, "in_the_perfect_crystal": 1.74}]}, "−1": {"guest": -2.3, "atom_that_it_replaces": -1.74, "nearest_neighbours": [{"element": "Mg", "count": 6, "mean_charge": 1.71, "in_the_perfect_crystal": 1.74}]}, "−2": {"guest": -2.9, "atom_that_it_replaces": -1.74, "nearest_neighbours": [{"element": "Mg", "count": 6, "mean_charge": 1.7, "in_the_perfect_crystal": 1.74}]}}}, "second_code": {"method": "Our DFT code repeated the stable states in r²SCAN as single points on VASP's structures and spins, with its own PAW files and its own energies of the elements. It then searched each for a lower electronic state, with the spin free and the atoms held. The structures, the band edges, any change in a larger supercell and any hydrogen-like estimate are taken from the first calculation, so those aren't checked.", "levels_above_valence_band": {"(+5/+4)": {"VASP_eV": 1.28, "dft_eV": 1.31, "difference_as_percent_of_the_gap": 0.4}, "(+4/+3)": {"VASP_eV": 1.89, "dft_eV": 2.0, "difference_as_percent_of_the_gap": 1.7}, "(+3/0)": {"VASP_eV": 3.35, "dft_eV": 3.4, "difference_as_percent_of_the_gap": 0.7}, "(0/−1)": {"VASP_eV": 5.03, "dft_eV": 5.04, "difference_as_percent_of_the_gap": 0.0}, "(−1/−2)": {"VASP_eV": 6.05, "dft_eV": 6.01, "difference_as_percent_of_the_gap": -0.6}}, "formation_energy_from_the_elements_in_mid_gap": {"VASP_eV": 11.08, "dft_eV": 10.82, "difference_as_percent": -2.4}, "search_by_charge": {"+5": "It found no state more than 0.05 eV lower.", "+4": "It found no state more than 0.05 eV lower.", "+3": "It found no state more than 0.05 eV lower.", "0": "It found no state more than 0.05 eV lower.", "−1": "It found no state more than 0.05 eV lower.", "−2": "It found no state more than 0.05 eV lower."}}, "g0w0": {"method": "Our DFT code ran G₀W₀ from r²SCAN, without spin–orbit coupling, on the host's own cell, with a k-mesh of 5×5×5, and on the defect's closed shells, with the supercell's 78 sites and one k-point. A closed shell's quasiparticle gives the level with the atoms held, and our own code corrects that for the cell's size, taking its charge as a point. VASP's energy of the relaxation that follows is added where an electron leaves, and subtracted where one arrives. A level that takes several electrons at once is the mean of its steps. These levels weren't converged in the cell's size or checked against measurements, and a d or f level can depend strongly on the functional from which G₀W₀ starts.", "host's_gap_eV": 8.15, "levels": {"(+5/+4)": {"r²SCAN's_level_as_percent_of_HSE06's_gap": 20, "G₀W₀'s_level_above_its_valence_band_eV": 2.01, "as_percent_of_its_gap": 25, "steps": [{"from_charge": 5, "to_charge": 4, "G₀W₀'s_level_with_the_atoms_held_eV": 3.25, "r²SCAN's_relaxation_energy_eV": 1.08, "change_in_a_larger_supercell_eV": -0.16}]}, "(+4/+3)": {"r²SCAN's_level_as_percent_of_HSE06's_gap": 29, "G₀W₀'s_level_above_its_valence_band_eV": 2.47, "as_percent_of_its_gap": 30, "steps": [{"from_charge": 3, "to_charge": 4, "G₀W₀'s_level_with_the_atoms_held_eV": 1.01, "r²SCAN's_relaxation_energy_eV": 1.51, "change_in_a_larger_supercell_eV": -0.05}]}}}}, "HSE06": {"method": {"name": "HSE06 supercell at one k-point, with the atoms relaxed from where r²SCAN left them after a search in PBEsol, and corrected for its size, with r²SCAN's changes of energy in a larger supercell of 160 atoms", "program": "Our DFT code, after the semilocal runs in VASP 6.6.1, with our own scripts for the search, the relaxations and the size correction", "known_error": "As it's run here, against 18 measured levels of s and p elements on a site (13 in Si or Ge), this method was 0.08 eV off on average, or 9% of the gap (36% at worst), and mostly too high, where guessing mid-gap is 32% off. That passed our mark. The tests of the method as it's run here weren't blind: the calculation, and our rules for which values count, were refined after results on those cases had been seen, though nothing was fitted to them."}, "values": {"host_band_gap_eV": 6.54, "stable_charges": [5, 4, 3, 0, -1, -2], "transition_levels": [{"charges": "+5/+4", "above_valence_band_eV": 1.23, "below_conduction_band_eV": 5.31}, {"charges": "+4/+3", "above_valence_band_eV": 2.11, "below_conduction_band_eV": 4.42}, {"charges": "+3/0", "above_valence_band_eV": 3.48, "below_conduction_band_eV": 3.06}, {"charges": "0/-1", "above_valence_band_eV": 4.86, "below_conduction_band_eV": 1.68}, {"charges": "-1/-2", "above_valence_band_eV": 5.82, "below_conduction_band_eV": 0.72}], "capture_of_a_carrier": {"charge_before": 4, "captures": "electron", "zero_phonon_line_eV": 4.42, "relaxation_energy_eV": 1.43, "mean_phonon_energy_meV": null, "huang_rhys_factor": null, "classical_barrier_to_nonradiative_capture_eV": null, "emission_peak_if_radiative_eV": 3.0, "emission_width_at_300_K_eV": null}}}, "DD-RSH-CAM": {"method": {"name": "DD-RSH-CAM supercell at one k-point, with the atoms relaxed from where r²SCAN left them after a search in PBEsol, and corrected for its size, with r²SCAN's changes of energy in a larger supercell of 160 atoms", "program": "Our DFT code, after the semilocal runs in VASP 6.6.1, with our own scripts for the search, the relaxations and the size correction", "known_error": "As it's run here, against 16 measured levels of s and p elements on a site (13 in Si or Ge), this method was 0.10 eV off on average, or 10% of the gap (42% at worst), and mostly too high, where guessing mid-gap is 31% off. That passed our mark. It gave no value for 2 more. The tests of the method as it's run here weren't blind: the calculation, and our rules for which values count, were refined after results on those cases had been seen, though nothing was fitted to them."}, "values": {"host_band_gap_eV": 8.53, "stable_charges": [5, 4, 3, 0, -1, -2, -3], "transition_levels": [{"charges": "+5/+4", "above_valence_band_eV": 2.62, "below_conduction_band_eV": 5.91}, {"charges": "+4/+3", "above_valence_band_eV": 3.64, "below_conduction_band_eV": 4.89}, {"charges": "+3/0", "above_valence_band_eV": 4.95, "below_conduction_band_eV": 3.58}, {"charges": "0/-1", "above_valence_band_eV": 6.27, "below_conduction_band_eV": 2.26}, {"charges": "-1/-2", "above_valence_band_eV": 7.22, "below_conduction_band_eV": 1.31}, {"charges": "-2/-3", "above_valence_band_eV": 8.07, "below_conduction_band_eV": 0.45}], "capture_of_a_carrier": {"charge_before": 4, "captures": "electron", "zero_phonon_line_eV": 4.89, "relaxation_energy_eV": 1.39, "mean_phonon_energy_meV": null, "huang_rhys_factor": null, "classical_barrier_to_nonradiative_capture_eV": null, "emission_peak_if_radiative_eV": 3.49, "emission_width_at_300_K_eV": null}}}}, "agreement": "The functionals r²SCAN, HSE06 and DD-RSH-CAM agree that this defect can turn positive (a donor level) or negative (an acceptor level), but not on its charges: in r²SCAN and HSE06 it is stable at a charge of +5, +4, +3, 0, −1 and −2; in DD-RSH-CAM at +5, +4, +3, 0, −1, −2 and −3. A level counts here however deep it is, and needn't dope the crystal. Of the levels that can be compared, (+4/+3) differs most: r²SCAN, HSE06 and DD-RSH-CAM put it 29%, 32% and 43% of the way up their gaps, and differ by 14% of the gap. These results aren't independent: the hybrids start from r²SCAN's structures and spins, or from each other's, and try no other charge, and r²SCAN takes HSE06's band edges.", "formation_energy_from_the_elements_in_mid_gap": {"about": "The guest comes from its element at 0 K, and any atom that it replaces returns to its own, so no compound limits their chemical potentials. The Fermi level is in the middle of HSE06's gap, and each method has its own lowest charge there. The elements have r²SCAN's structures and magnetic orders in each method, but for weak moments and moves worth under 0.05 eV, and any change that r²SCAN found in a larger supercell is added in each. Unless it's noted otherwise, the r²SCAN and rev-vdW-DF2 values are VASP's, shifted by our DFT code's difference from it on single points in r²SCAN. The HSE06 value comes from the same code and supercells as its levels, with no dispersion forces. The rev-vdW-DF2 value comes from single points in VASP on r²SCAN's structures and spins, at each charge within 0.5 eV of the lowest in r²SCAN. HSE06's and rev-vdW-DF2's formation energies haven't been checked against measurements. The shift of VASP's values is 0.26 eV downwards.", "r²SCAN": {"program": "VASP, shifted towards our DFT code", "charge": 3, "energy_eV": 10.82}, "HSE06": {"program": "our DFT code", "charge": 3, "energy_eV": 10.47, "by_charge_with_fermi_level_at_valence_band_top_eV": {"+5": -2.68, "+4": -1.45, "+3": 0.66, "0": 11.1, "−1": 15.96, "−2": 21.78}}, "rev-vdW-DF2": {"program": "VASP, shifted towards our DFT code", "charge": 3, "energy_eV": 10.73}, "agreement": {"on_the_sign": "they agree", "spread_eV": 0.35, "spread_as_percent_of_the_mean_size": 3}}, "explaining_quantities": {"about": "These are for the first supercell, and the charges that came out stable, except those whose energy is only an estimate. Each functional relaxes from the last one's structure, and stops once it's predicted to gain under 8 meV more (16 in r²SCAN, after its first step), so distances may be a few hundredths of an Å off its own minimum, or still the last one's. One k-point can split bonds that should be equal, by as much as 6% for a soft centre in a narrow gap, and so a splitting of that size doesn't show a real distortion. A guest's move off its site may be false too. Orbitals are Kohn–Sham ones at the supercell's one k-point, which misses the band edges, and count from that functional's own valence-band top with no correction for the cell's charge, so they aren't transition levels. The nearest atoms needn't all be bonded.", "host_band_edges_on_r²SCAN's_structure_with_the_mean_potentials_aligned": {"r²SCAN": {"valence_band_top_eV": 0.0, "conduction_band_bottom_eV": 5.66}, "HSE06": {"valence_band_top_eV": -0.84, "conduction_band_bottom_eV": 5.7}}, "host_static_permittivity_in_r²SCAN_principal_values": [9.8, 9.8, 9.8], "r²SCAN": {"moments_and_shares": "within VASP's atomic spheres", "nearest_atoms_of_the_replaced_atom_Å": {"Mg": [2.1, 2.1, 2.1, 2.1, 2.1, 2.1]}, "by_charge": {"+5": {"nearest_atoms_Å": {"O": [1.48, 1.5, 1.5, 1.52], "Mg": [2.11, 2.15]}, "guest_off_its_site_Å": 1.78, "largest_move_of_a_host_atom_Å": 2.91, "the_cell's_moment_μB": 0, "highest_filled_orbital": {"eV": -0.25, "percent_on_the_guest": 0}, "lowest_empty_orbital": {"eV": 2.91, "percent_on_the_guest": 0}}, "+4": {"no_atom_moved_in_this_functional": true, "nearest_atoms_Å": {"O": [1.49, 1.5, 1.5, 1.5], "Mg": [2.16, 2.17]}, "guest_off_its_site_Å": 1.8, "largest_move_of_a_host_atom_Å": 2.95, "the_cell's_moment_μB": 1, "moment_on_the_guest_μB": 0.0, "highest_filled_orbital": {"eV": 1.65, "percent_on_the_guest": 0}, "lowest_empty_orbital": {"eV": 3.54, "percent_on_the_guest": 0}}, "+3": {"nearest_atoms_Å": {"O": [1.52, 1.52, 1.52], "Mg": [2.14, 2.14, 2.15]}, "guest_off_its_site_Å": 1.83, "largest_move_of_a_host_atom_Å": 0.36, "the_cell's_moment_μB": 0, "highest_filled_orbital": {"eV": 1.66, "percent_on_the_guest": 29}, "lowest_empty_orbital": {"eV": 5.68, "percent_on_the_guest": 28}}, "0": {"no_atom_moved_in_this_functional": true, "nearest_atoms_Å": {"Mg": [2.21, 2.21, 2.21, 2.21, 2.22, 2.22]}, "guest_off_its_site_Å": 0.0, "largest_move_of_a_host_atom_Å": 0.11, "the_cell's_moment_μB": 3, "moment_on_the_guest_μB": 1.07, "highest_filled_orbital": {"eV": 1.83, "percent_on_the_guest": 53}, "lowest_empty_orbital": {"eV": 4.38, "percent_on_the_guest": 52}}, "-1": {"no_atom_moved_in_this_functional": true, "nearest_atoms_Å": {"Mg": [2.17, 2.17, 2.17, 2.17, 2.17, 2.17]}, "guest_off_its_site_Å": 0.0, "largest_move_of_a_host_atom_Å": 0.12, "the_cell's_moment_μB": 2, "moment_on_the_guest_μB": 0.67, "highest_filled_orbital": {"eV": 3.8, "percent_on_the_guest": 50}, "lowest_empty_orbital": {"eV": 5.09, "percent_on_the_guest": 47}}, "-2": {"no_atom_moved_in_this_functional": true, "nearest_atoms_Å": {"Mg": [2.13, 2.13, 2.13, 2.13, 2.13, 2.13]}, "guest_off_its_site_Å": 0.0, "largest_move_of_a_host_atom_Å": 0.16, "the_cell's_moment_μB": 1, "moment_on_the_guest_μB": 0.32, "highest_filled_orbital": {"eV": 4.42, "percent_on_the_guest": 47}, "lowest_empty_orbital": {"eV": 5.63, "percent_on_the_guest": 43}}}}, "HSE06": {"moments_and_shares": "Hirshfeld's and Voronoi's, in our DFT code", "nearest_atoms_of_the_replaced_atom_Å": {"Mg": [2.1, 2.1, 2.1, 2.1, 2.1, 2.1]}, "by_charge": {"+5": {"nearest_atoms_Å": {"O": [1.46, 1.49, 1.49, 1.51], "Mg": [2.11, 2.15]}, "guest_off_its_site_Å": 1.78, "largest_move_of_a_host_atom_Å": 2.91, "the_cell's_moment_μB": 0, "highest_filled_orbital": {"eV": -0.26, "percent_on_the_guest": 0}, "lowest_empty_orbital": {"eV": 3.95, "percent_on_the_guest": 0}}, "+4": {"nearest_atoms_Å": {"O": [1.48, 1.49, 1.49, 1.49], "Mg": [2.15, 2.16]}, "guest_off_its_site_Å": 1.8, "largest_move_of_a_host_atom_Å": 2.95, "the_cell's_moment_μB": 1, "moment_on_the_guest_μB": 0.0, "highest_filled_orbital": {"eV": 2.19, "percent_on_the_guest": 0}, "lowest_empty_orbital": {"eV": 4.65, "percent_on_the_guest": 0}}, "+3": {"nearest_atoms_Å": {"O": [1.51, 1.51, 1.51], "Mg": [2.15, 2.15, 2.15]}, "guest_off_its_site_Å": 1.83, "largest_move_of_a_host_atom_Å": 0.36, "the_cell's_moment_μB": 0, "highest_filled_orbital": {"eV": 2.04, "percent_on_the_guest": 32}, "lowest_empty_orbital": {"eV": 6.63, "percent_on_the_guest": 17}}, "0": {"nearest_atoms_Å": {"Mg": [2.22, 2.23, 2.23, 2.22, 2.23, 2.23]}, "guest_off_its_site_Å": 0.0, "largest_move_of_a_host_atom_Å": 0.13, "the_cell's_moment_μB": 3, "moment_on_the_guest_μB": 1.48, "highest_filled_orbital": {"eV": 2.22, "percent_on_the_guest": 54}, "lowest_empty_orbital": {"eV": 5.48, "percent_on_the_guest": 49}}, "-1": {"no_atom_moved_in_this_functional": true, "nearest_atoms_Å": {"Mg": [2.17, 2.17, 2.17, 2.17, 2.17, 2.17]}, "guest_off_its_site_Å": 0.0, "largest_move_of_a_host_atom_Å": 0.12, "the_cell's_moment_μB": 2, "moment_on_the_guest_μB": 0.93, "highest_filled_orbital": {"eV": 4.03, "percent_on_the_guest": 49}, "lowest_empty_orbital": {"eV": 5.99, "percent_on_the_guest": 46}}, "-2": {"nearest_atoms_Å": {"Mg": [2.12, 2.12, 2.12, 2.12, 2.12, 2.12]}, "guest_off_its_site_Å": 0.0, "largest_move_of_a_host_atom_Å": 0.16, "the_cell's_moment_μB": 1, "moment_on_the_guest_μB": 0.44, "highest_filled_orbital": {"eV": 4.5, "percent_on_the_guest": 45}, "lowest_empty_orbital": {"eV": 6.31, "percent_on_the_guest": 42}}}}, "DD-RSH-CAM": {"moments_and_shares": "Hirshfeld's and Voronoi's, in our DFT code", "nearest_atoms_of_the_replaced_atom_Å": {"Mg": [2.1, 2.1, 2.1, 2.1, 2.1, 2.1]}, "by_charge": {"+5": {"nearest_atoms_Å": {"O": [1.45, 1.48, 1.48, 1.5], "Mg": [2.1, 2.15]}, "guest_off_its_site_Å": 1.79, "largest_move_of_a_host_atom_Å": 2.92, "the_cell's_moment_μB": 0, "highest_filled_orbital": {"eV": -0.28, "percent_on_the_guest": 0}, "lowest_empty_orbital": {"eV": 6.05, "percent_on_the_guest": 0}}, "+4": {"nearest_atoms_Å": {"O": [1.47, 1.48, 1.48, 1.48], "Mg": [2.14, 2.16]}, "guest_off_its_site_Å": 1.8, "largest_move_of_a_host_atom_Å": 2.96, "the_cell's_moment_μB": 1, "moment_on_the_guest_μB": 0.0, "highest_filled_orbital": {"eV": 2.88, "percent_on_the_guest": 0}, "lowest_empty_orbital": {"eV": 6.72, "percent_on_the_guest": 0}}, "+3": {"nearest_atoms_Å": {"O": [1.48, 1.48, 1.49], "Mg": [2.16, 2.16, 2.16]}, "guest_off_its_site_Å": 1.85, "largest_move_of_a_host_atom_Å": 0.36, "the_cell's_moment_μB": 0, "highest_filled_orbital": {"eV": 2.87, "percent_on_the_guest": 32}, "lowest_empty_orbital": {"eV": 8.81, "percent_on_the_guest": 16}}, "0": {"nearest_atoms_Å": {"Mg": [2.23, 2.23, 2.23, 2.23, 2.23, 2.23]}, "guest_off_its_site_Å": 0.0, "largest_move_of_a_host_atom_Å": 0.13, "the_cell's_moment_μB": 3, "moment_on_the_guest_μB": 1.5, "highest_filled_orbital": {"eV": 2.49, "percent_on_the_guest": 55}, "lowest_empty_orbital": {"eV": 7.59, "percent_on_the_guest": 48}}, "-1": {"nearest_atoms_Å": {"Mg": [2.18, 2.18, 2.18, 2.19, 2.18, 2.19]}, "guest_off_its_site_Å": 0.0, "largest_move_of_a_host_atom_Å": 0.12, "the_cell's_moment_μB": 2, "moment_on_the_guest_μB": 0.95, "highest_filled_orbital": {"eV": 4.67, "percent_on_the_guest": 50}, "lowest_empty_orbital": {"eV": 8.21, "percent_on_the_guest": 44}}, "-2": {"nearest_atoms_Å": {"Mg": [2.13, 2.13, 2.13, 2.13, 2.14, 2.14]}, "guest_off_its_site_Å": 0.0, "largest_move_of_a_host_atom_Å": 0.17, "the_cell's_moment_μB": 1, "moment_on_the_guest_μB": 0.45, "highest_filled_orbital": {"eV": 5.09, "percent_on_the_guest": 46}, "lowest_empty_orbital": {"eV": 8.48, "percent_on_the_guest": 40}}, "-3": {"nearest_atoms_Å": {"Mg": [2.1, 2.1, 2.1, 2.1, 2.1, 2.1]}, "guest_off_its_site_Å": 0.0, "largest_move_of_a_host_atom_Å": 0.19, "the_cell's_moment_μB": 0, "highest_filled_orbital": {"eV": 5.53, "percent_on_the_guest": 43}, "lowest_empty_orbital": {"eV": 9.63, "percent_on_the_guest": 2}}}}}, "structure": {"host": {"relaxed_in": "r²SCAN", "relaxed_by": "our DFT code", "cell": {"a": 4.204}, "sites": [["Mg", "4a", 0, 0, 0], ["O", "4b", 0.5, 0.5, 0.5]], "starting_structure": "a measured one from the Crystallography Open Database"}, "defect_in_r²SCAN": {"supercell_vectors_Å": [[-6.306, 4.204, 6.306], [-6.306, -6.306, 4.204], [6.306, 4.204, 6.306]], "the_16_nearest_atoms_from_the_guest_by_charge_Å": {"+5": [["O", -0.85, 0.86, 0.85], ["O", 0.89, -0.9, 0.81], ["O", 0.89, 0.8, -0.9], ["O", -0.91, -0.87, -0.86], ["Mg", 1.0, -1.32, -1.31], ["Mg", 1.23, 1.23, 1.27], ["Mg", -1.29, 1.22, -1.27], ["Mg", -1.28, -1.27, 1.24], ["O", 3.15, 0.99, 1.0], ["O", 1.03, 3.14, 1.05], ["Mg", -1.06, 3.18, 1.0], ["Mg", 0.99, 1.01, -3.21], ["O", 1.03, 1.03, 3.2], ["O", -1.09, -1.06, 3.17], ["O", -1.1, 3.16, -1.09], ["Mg", 0.99, 3.21, -1.06]], "+4": [["O", -0.86, 0.86, 0.86], ["O", 0.88, 0.85, -0.88], ["O", 0.88, -0.87, 0.86], ["O", -0.87, -0.87, -0.86], ["Mg", 1.2, -1.27, -1.27], ["Mg", 1.24, 1.25, 1.27], ["Mg", -1.28, 1.25, -1.25], ["Mg", -1.28, -1.26, 1.25], ["O", 3.17, 1.04, 1.04], ["O", 1.04, 3.17, 1.06], ["Mg", 1.01, 1.03, -3.21], ["Mg", -1.05, 3.2, 1.02], ["O", 1.06, -3.19, -1.06], ["O", -1.08, 1.05, -3.18], ["O", -1.08, -1.05, 3.18], ["O", 1.04, 1.06, 3.2]], "+3": [["O", -0.89, 0.85, 0.89], ["O", -0.89, -0.9, -0.85], ["O", 0.85, -0.89, 0.89], ["Mg", 1.24, 1.23, 1.24], ["Mg", -1.24, 1.24, -1.23], ["Mg", 1.25, -1.23, -1.24], ["Mg", -1.26, -1.25, 1.25], ["O", -1.04, 1.05, -3.17], ["O", 1.06, 3.17, 1.04], ["O", 1.07, -3.17, -1.05], ["O", -1.05, 3.18, -1.06], ["O", 1.06, -1.05, -3.18], ["O", 3.18, 1.06, 1.05], ["O", 1.06, 1.06, 3.18], ["O", -3.18, 1.06, -1.06], ["O", -1.06, -1.06, 3.18]], "0": [["Mg", 0.0, 0.0, 2.21], ["Mg", 0.0, 0.0, -2.21], ["Mg", 0.0, 2.21, 0.0], ["Mg", -2.21, 0.0, 0.0], ["Mg", 0.0, -2.22, 0.0], ["Mg", 2.22, 0.0, 0.0], ["O", 0.0, 2.13, -2.13], ["O", 0.0, 2.13, 2.13], ["O", 0.0, -2.13, -2.13], ["O", 0.0, -2.13, 2.13], ["O", -2.13, 2.13, 0.0], ["O", 2.13, 2.13, 0.0], ["O", 2.13, -2.13, 0.0], ["O", 2.13, 0.0, -2.13], ["O", -2.13, 0.0, 2.13], ["O", -2.13, -2.13, 0.0]], "-1": [["Mg", 0.04, 2.17, 0.04], ["Mg", -0.04, -2.17, -0.04], ["Mg", 0.03, 0.04, 2.17], ["Mg", -0.03, -0.04, -2.17], ["Mg", -2.17, -0.04, -0.03], ["Mg", 2.17, 0.04, 0.03], ["O", -2.14, 2.14, 0.0], ["O", 2.14, 0.0, -2.14], ["O", -2.14, 0.0, 2.14], ["O", 2.14, -2.14, 0.0], ["O", 0.0, 2.14, -2.14], ["O", 0.0, -2.14, 2.14], ["O", -2.18, 0.0, -2.18], ["O", 2.18, 0.0, 2.18], ["O", 2.19, 2.19, 0.0], ["O", -2.19, -2.19, 0.0]], "-2": [["Mg", 0.04, 0.03, 2.12], ["Mg", -0.04, -0.03, -2.12], ["Mg", -2.13, 0.03, -0.04], ["Mg", 0.03, -2.13, -0.02], ["Mg", 2.13, -0.03, 0.04], ["Mg", -0.02, 2.13, 0.02], ["O", -2.16, 0.0, 2.16], ["O", 2.16, 0.0, -2.16], ["O", 0.01, 2.17, -2.18], ["O", 2.18, 2.18, -0.01], ["O", -0.01, -2.17, 2.18], ["O", -2.18, -2.18, 0.01], ["O", 2.21, -2.21, 0.0], ["O", 0.0, 2.21, 2.21], ["O", 0.0, -2.21, -2.21], ["O", -2.21, 2.21, 0.0]]}}}, "notes": {"on all the methods": ["Charges from +5 to −3 were calculated, in a supercell of 78 atoms whose images lie 9.9 Å apart. There, at one mean-value k-point, away from Γ, VASP relaxed 84 defect structures with PBEsol, and then, with r²SCAN, the best at each charge that the defect held. A relaxation stops, often at its first step in the second functional, once it is predicted to gain under 4 meV more in the first or 8 meV in the second (16 after its first step), and that gain is counted. One that runs out of steps may have up to 50 meV left. The size correction (after Kumagai and Oba) uses a static permittivity of 9.8. Of the structures in PBEsol, 44 began from random distortions, at charges of +5, +4, +3, 0, −1, −2 and −3. Where PBEsol left other forms near the best there, the lowest few were relaxed in r²SCAN too. Last, seven in PBEsol began from the best structure of a nearby charge. That stage found no clearly lower state that is counted.", "Only the nearest neighbours are listed, so longer bonds may be left out.", "Every value leaves out spin–orbit coupling, which in r²SCAN hardly changes the host's gap.", "The host was relaxed with its symmetry kept. On a coarser k-mesh that both codes took, VASP's gap with the supercell's PAW files differs from our DFT code's in HSE06 by −0.033 eV (−0.5%), and in DD-RSH-CAM by −0.105 eV (−1.2%). The conduction-band bottom is set by our DFT code's gap, so depths below it from VASP's cells would change by as much against VASP's own.", "DD-RSH-CAM's share of exact exchange comes from the electronic permittivity in r²SCAN, and wasn't made self-consistent. Fitted to the screening in the random-phase approximation on r²SCAN's bands, its inverse range is 1.47 Å⁻¹.", "The search can still miss a lower structure. In 91 settled defects of a random sample, twelve further random starting structures at each charge that they held lowered the least energy at some Fermi level by over 0.1 eV in 11, in r²SCAN's first supercell. The median of those falls was 0.4 eV (17% of the gap), and the largest 1.9 eV. Counting unstable charges too, 27 of 424 states fell by over 0.1 eV. This record's values include no such further random structures.", "To scale any error here, 0.1 eV is 1.5% of this crystal's gap in HSE06. The tests and other runs of ours that the methods' notes cite mostly used earlier builds of the programs."], "on r²SCAN": ["Aligned by the mean electrostatic potential, HSE06's valence-band top lies 0.84 eV below r²SCAN's, and its conduction-band bottom 0.04 eV above r²SCAN's, whose gap is 5.66 eV with the supercell's settings. Unless it is said below, a deep level stays put while those edges move, so its depth changes by that edge's shift.", "With r²SCAN, VASP also relaxed the states that are stable or nearly so in a larger supercell, of 160 atoms whose images lie 12.6 Å apart, and corrected them likewise. That changed their energies by +0.36 eV at +5, +0.20 eV at +4, +0.14 eV at +3, +0.06 eV at +2, −0.02 eV at +1, −0.01 eV at 0, 0.00 eV at −1, +0.04 eV at −2 and +0.12 eV at −3. The results include those changes, while the structures and the relaxation that follows a capture are the first cell's. Any other charge takes the change of the nearest one that was repeated. Counting from the valence-band top, the first cell alone gave (+5/+4) at 1.45 eV; (+4/+3) at 1.94 eV; (+3/0) at 3.41 eV; (0/−1) at 5.02 eV; (−1/−2) at 6.01 eV. A still larger cell might move (+5/+4) and the formation energy by up to as much again, either way.", "The level (+3/0) takes more than one electron at once (negative U), and there the charge +2 lies 1.45 eV higher and +1 lies 0.74 eV higher.", "At a charge of −2, with one unpaired electron and 55% of the atoms' spin on one B, it has 6 Mg at 2.13 Å, where O had 6 Mg at 2.10 Å. At a charge of −1, with two unpaired electrons and 59% of the atoms' spin on one B, it has 6 Mg at 2.17 Å, where O had 6 Mg at 2.10 Å. At a charge of 0, with three unpaired electrons and 61% of the atoms' spin on one B, it has 6 Mg at 2.21 Å, where O had 6 Mg at 2.10 Å. At a charge of +3, it has 3 O at 1.52 Å and 3 Mg at 2.14 Å, where O had 6 Mg at 2.10 Å (of which 3 Mg are now 3.59 Å away), and lies 1.8 Å off the site. At a charge of +4, with one unpaired electron, it has 4 O at 1.50 Å and 3 Mg at 2.17 Å, where O had 6 Mg at 2.10 Å (of which 3 Mg are now 3.53 Å away), and lies 1.8 Å off the site, and one O atom has moved 3.0 Å towards the defect's site.", "At a charge of +4 the defect can capture an electron from the conduction-band bottom, which frees 4.65 eV. The atoms then rearrange, by 8.7 amu^½ Å in mass-weighted distance, and give 1.73 eV to phonons, so the emission peaks at 2.92 eV. Of that relaxation, 0.44 eV is the correction for the cell's size, mostly for the ions' polarisation beyond it. The motion and its forces are only those within the cell. An atom moves by 1.5 Å or more, even to the nearest copy of the final structure. Any error in HSE06's gap passes into these energies. So this capture's relaxation probably includes a step from one well to another, which one pair of parabolas doesn't describe, and no phonon energy, Huang–Rhys factor, barrier or width is given. In our tests of an earlier version of this method in GaN, emission peaks were 0.15 to 0.9 eV too low, or 4 to 26% of its gap.", "At a charge of +5 the correction for the cell's size is 4.7 eV. It takes the charge as a point, and hasn't been tested here at so high a charge, so what rests on that state is less sure than usual.", "With the Fermi level at the valence-band top, the formation energy is 0.14 eV at a charge of +2. By these runs that charge is never stable.", "O₂ is taken as no richer than at 1000 K and 1 bar, and all else is at 0 K. With the Fermi level less than 1.64 eV above the valence-band top its energy is below zero, so it would form until it had pushed the Fermi level back.", "The size correction reaches 4.7 eV in the first supercell, so the energy at a charge of +5, +4, +3 and −3 is less sure. Its structure at a charge of +5 isn't described here, and may differ by bonds that are broken or made. HSE06 often makes so wide a gap too narrow, by a few tenths of an eV or, in the widest, by over 2 eV, so levels may lie further from one edge or both than is given, and one just inside the true gap may be missed. The edges' error also passes into the formation energies of charged states, and of those with a shallow or localised carrier.", "The chemical potentials rest on energies at 0 K in r²SCAN, by our DFT code, of the elements, the host and any competing phases, each relaxed within its symmetry and searched for lower magnetic states in small cells. Those phases were picked from lists of known and predicted crystals by earlier calculations and learned potentials' estimates, so one may have been missed. Unmeasured cells that seem to be only the host with a little of the guest weren't counted.", "Between the charges +5 and +4 this B's Bader charge changes by only 0.01 e, so the carriers that make that difference probably lie mostly on the host's atoms."], "on HSE06": ["Our DFT code then relaxed the perfect cell and nine of the defect's structures in HSE06, on the same lattice. The perfect cell's atoms hardly moved. The valence-band top is the perfect cell's highest level, moved by HSE06's step from its k-point to the true top, and the gap of 6.5 eV is HSE06's by our DFT code.", "At each structure's end our DFT code searched for a lower electronic state, with the net spin free. The atoms were held in that search, so it can miss a state that is lower only once they have moved. For the states that count it found none more than 0.03 eV lower.", "With r²SCAN, VASP also relaxed the states that are stable or nearly so in a larger supercell, of 160 atoms whose images lie 12.6 Å apart, and corrected them likewise. That changed their energies by +0.36 eV at +5, +0.20 eV at +4, +0.14 eV at +3, +0.06 eV at +2, −0.02 eV at +1, −0.01 eV at 0, 0.00 eV at −1, +0.04 eV at −2 and +0.12 eV at −3. HSE06 wasn't run in that cell, and its energies at those charges are given the same changes. A still larger cell might move a level by up to as much again, either way. Any other charge takes the change of the nearest one that was repeated.", "As the Fermi level rises through the gap, the defect's charge goes from +5 to +4, then +3, then 0, then −1, then −2. (+5/+4) lies 1.23 eV above the valence-band top and 5.31 eV below the conduction-band bottom. (+4/+3) lies 2.11 eV above the valence-band top and 4.42 eV below the conduction-band bottom. (+3/0) lies 3.48 eV above the valence-band top and 3.06 eV below the conduction-band bottom. It takes more than one electron at once (negative U), and there the charge +2 lies 1.32 eV higher and +1 lies 1.03 eV higher. (0/−1) lies 4.86 eV above the valence-band top and 1.68 eV below the conduction-band bottom. (−1/−2) lies 5.82 eV above the valence-band top and 0.72 eV below the conduction-band bottom.", "Counting from the valence-band top, the study from r²SCAN's energies, in the same gap, has (+5/+4) at 1.29 eV; (+4/+3) at 1.89 eV; (+3/0) at 3.35 eV; (0/−1) at 5.03 eV; (−1/−2) at 6.05 eV.", "At a charge of −2, with one unpaired electron and 44% of the atoms' spin on one B, it has 6 Mg at 2.12 Å, where O had 6 Mg at 2.10 Å. At a charge of −1, with two unpaired electrons and 47% of the atoms' spin on one B, it has 6 Mg at 2.17 Å, where O had 6 Mg at 2.10 Å. At a charge of 0, with three unpaired electrons and 49% of the atoms' spin on one B, it has 6 Mg at 2.23 Å, where O had 6 Mg at 2.10 Å. At a charge of +3, it has 3 O at 1.51 Å and 3 Mg at 2.15 Å, where O had 6 Mg at 2.10 Å (of which 3 Mg are now 3.59 Å away), and lies 1.8 Å off the site. At a charge of +4, with one unpaired electron and 68% of the atoms' spin on six Mg, it has 4 O at 1.49 Å and 3 Mg at 2.15 to 2.18 Å, where O had 6 Mg at 2.10 Å (of which 3 Mg are now 3.53 Å away), and lies 1.8 Å off the site, and one O atom has moved 3.0 Å towards the defect's site.", "The defect's own relaxation in HSE06 gained 0.01 eV at +5, 0.01 eV at +4, 0.01 eV at +3, 0.01 eV at +2, 0.01 eV at +1, 0.00 eV at 0, 0.00 eV at −1, 0.00 eV at −2 and 0.01 eV at −3.", "At a charge of +4 the defect can capture an electron from the conduction-band bottom, which frees 4.42 eV. The atoms then rearrange, by 8.8 amu^½ Å in mass-weighted distance, and give 1.43 eV to phonons, so the emission peaks at 3.00 eV. Of that relaxation, 0.38 eV is the correction for the cell's size, mostly for the ions' polarisation beyond it. The motion and its forces are only those within the cell. An atom moves by 1.5 Å or more, even to the nearest copy of the final structure. Any error in HSE06's gap passes into these energies. So this capture's relaxation probably includes a step from one well to another, which one pair of parabolas doesn't describe, and no phonon energy, Huang–Rhys factor, barrier or width is given. This hybrid's light, as it's calculated here, wasn't checked against measurement.", "At a charge of +5 the correction for the cell's size is 4.5 eV. It takes the charge as a point, and hasn't been tested here at so high a charge, so what rests on that state is less sure than usual.", "HSE06 often makes so wide a gap too narrow, by a few tenths of an eV or, in the widest, by over 2 eV, so levels may lie further from one edge or both than is given, and one just inside the true gap may be missed."], "on DD-RSH-CAM": ["Our DFT code then relaxed the perfect cell and nine of the defect's structures in DD-RSH-CAM, on the same lattice. The perfect cell's atoms hardly moved. The valence-band top is the perfect cell's highest level, moved by DD-RSH-CAM's step from its k-point to the true top, and the gap of 8.5 eV is DD-RSH-CAM's by our DFT code. DD-RSH-CAM's share of exact exchange falls from 100% at short range to 33% at long range, which is the inverse of the crystal's electronic permittivity, and is half way between at 0.3 Å.", "At each structure's end our DFT code searched for a lower electronic state, with the net spin free. The atoms were held in that search, so it can miss a state that is lower only once they have moved. For the states that count it found none more than 0.03 eV lower.", "With r²SCAN, VASP also relaxed the states that are stable or nearly so in a larger supercell, of 160 atoms whose images lie 12.6 Å apart, and corrected them likewise. That changed their energies by +0.36 eV at +5, +0.20 eV at +4, +0.14 eV at +3, +0.06 eV at +2, −0.02 eV at +1, −0.01 eV at 0, 0.00 eV at −1, +0.04 eV at −2 and +0.12 eV at −3. DD-RSH-CAM wasn't run in that cell, and its energies at those charges are given the same changes. A still larger cell might move a level by up to as much again, either way. Any other charge takes the change of the nearest one that was repeated.", "As the Fermi level rises through the gap, the defect's charge goes from +5 to +4, then +3, then 0, then −1, then −2, then −3. (+5/+4) lies 2.62 eV above the valence-band top and 5.91 eV below the conduction-band bottom. (+4/+3) lies 3.64 eV above the valence-band top and 4.89 eV below the conduction-band bottom. (+3/0) lies 4.95 eV above the valence-band top and 3.58 eV below the conduction-band bottom. It takes more than one electron at once (negative U), and there the charge +2 lies 1.39 eV higher and +1 lies 1.25 eV higher. (0/−1) lies 6.27 eV above the valence-band top and 2.26 eV below the conduction-band bottom. (−1/−2) lies 7.22 eV above the valence-band top and 1.31 eV below the conduction-band bottom. (−2/−3) lies 8.07 eV above the valence-band top and 0.45 eV below the conduction-band bottom.", "Counting from the valence-band top, the study from r²SCAN's energies, in HSE06's gap of 6.5 eV, has (+5/+4) at 1.29 eV; (+4/+3) at 1.89 eV; (+3/0) at 3.35 eV; (0/−1) at 5.03 eV; (−1/−2) at 6.05 eV. That puts (+5/+4) 5.25 eV, (+4/+3) 4.65 eV, (+3/0) 3.18 eV, (0/−1) 1.50 eV and (−1/−2) 0.49 eV below HSE06's conduction-band bottom.", "At a charge of −3, it has 6 Mg at 2.10 Å, where O had 6 Mg at 2.10 Å. At a charge of −2, with one unpaired electron and 44% of the atoms' spin on one B, it has 6 Mg at 2.13 Å, where O had 6 Mg at 2.10 Å. At a charge of −1, with two unpaired electrons and 47% of the atoms' spin on one B, it has 6 Mg at 2.18 Å, where O had 6 Mg at 2.10 Å. At a charge of 0, with three unpaired electrons and 50% of the atoms' spin on one B, it has 6 Mg at 2.23 Å, where O had 6 Mg at 2.10 Å. At a charge of +3, it has 3 O at 1.48 Å and 3 Mg at 2.16 Å, where O had 6 Mg at 2.10 Å (of which 3 Mg are now 3.61 Å away), and lies 1.8 Å off the site.", "The defect's own relaxation in DD-RSH-CAM gained 0.07 eV at +5, 0.08 eV at +4, 0.04 eV at +3, 0.04 eV at +2, 0.05 eV at +1, 0.02 eV at 0, 0.01 eV at −1, 0.02 eV at −2 and 0.02 eV at −3.", "At a charge of +4 the defect can capture an electron from the conduction-band bottom, which frees 4.89 eV. The atoms then rearrange, by 8.8 amu^½ Å in mass-weighted distance, and give 1.39 eV to phonons, so the emission peaks at 3.49 eV. Of that relaxation, 0.40 eV is the correction for the cell's size, mostly for the ions' polarisation beyond it. The motion and its forces are only those within the cell. An atom moves by 1.5 Å or more, even to the nearest copy of the final structure. Any error in DD-RSH-CAM's gap passes into these energies. So this capture's relaxation probably includes a step from one well to another, which one pair of parabolas doesn't describe, and no phonon energy, Huang–Rhys factor, barrier or width is given. This hybrid's light, as it's calculated here, wasn't checked against measurement.", "At a charge of +5 the correction for the cell's size is 4.5 eV. It takes the charge as a point, and hasn't been tested here at so high a charge, so what rests on that state is less sure than usual.", "In our tests on oxides of Zn, Cd or main-group metals, DD-RSH-CAM's gap was usually wider than the measured one, in nine of them by 0.7 eV on average. So this gap may be too wide, and levels may lie nearer one edge or both than is given."]}, "run_times": ["HSE06 single point, with a search for lower states, in our DFT code, 2 runs (78 atoms): 135 to 170 s each on 8 vCPUs (AMD EPYC, Intel Xeon).", "HSE06 relaxation, with a search for lower states, in our DFT code, 11 runs (78 atoms): 84 to 1,236 s each on 8 vCPUs (AMD EPYC, Intel Xeon).", "HSE06 band edges of the host in our DFT code (2 atoms): 5 s on 16 vCPUs (AMD EPYC).", "DD-RSH-CAM single point, with a search for lower states, in our DFT code, 2 runs (78 atoms): 203 to 275 s each on 8 vCPUs (AMD EPYC, Intel Xeon).", "DD-RSH-CAM relaxation, with a search for lower states, in our DFT code, 11 runs (78 atoms): 141 to 3,310 s each on 8 vCPUs (AMD EPYC, Intel Xeon).", "DD-RSH-CAM band edges of the host in our DFT code (2 atoms): 6 s on 16 vCPUs (AMD EPYC).", "HSE06 single point of a reference in our DFT code, 2 runs (2 to 12 atoms): 10 to 20 s each on 8 vCPUs (AMD EPYC).", "r²SCAN single point, with a search for lower states, in our DFT code, 7 runs (78 atoms): 37 to 153 s each on 8 vCPUs (AMD EPYC, Intel Xeon).", "r²SCAN single point of a reference in our DFT code, 2 runs (2 to 12 atoms): 4 to 9 s each on 8 vCPUs (AMD EPYC).", "G₀W₀ of the host in our DFT code (2 atoms): 4 s on 32 vCPUs (AMD EPYC).", "G₀W₀ of a doped supercell in our DFT code, 2 runs (78 atoms): 102 to 382 s each on 16 vCPUs (Intel Xeon)."]}